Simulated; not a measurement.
{"formula": "Ba2MnThSe5", "space_group": "Cmc2_1", "property": "relaxed structure and formation energy", "method": {"name": "r²SCAN+rVV10", "program": "our DFT code"}, "notes": ["A learned potential took the relaxation's first steps, and DFT finished it. No distortion of lower symmetry was looked for, except any that an order of spins or orbitals brings, so the crystal may be unstable against one.", "The values with spin–orbit coupling rest on a further run, with no atom moved and the spins started along c. All the others leave it out. In our tests on ThN and ThTe, the coupling raised the formation energy by 0.01 eV per atom in our DFT code, but by 0.06 and 0.03 in VASP.", "The hull is built from a list of measured and predicted phases of these elements, in the same method. Most of those were relaxed by a learned potential and then loosely by DFT, which in a few left the potential's cell as it was.", "In our tests the cohesive energies of 22 transition metals missed by 0.4 eV per atom on average, and a compound carries its elements' errors in proportion.", "In our tests the cohesive energies of Th to Cm missed by up to 1 eV per atom.", "A label such as Ba1 counts that element's sites, in the structure's order.", "Our list of phases has no other structure of this formula, so none was compared.", "Thorium has no stable isotope, so this crystal is radioactive.", "Its gap is called direct or indirect in the zone of the magnetic cell, which is twice as large as the crystal's primitive cell and folds its bands.", "Without a U, the gap in r²SCAN+rVV10 of a compound with moments on an open d shell can be several times too narrow.", "r²SCAN+rVV10 can choose the wrong magnetic order, or give one to a crystal that really has none."], "structure": {"cell": {"a": 4.38, "b": 18.58, "c": 13.274}, "sites": [["Ba", "4a", 0, 0.1095, 0], ["Ba", "4a", 0, 0.1217, 0.362], ["Mn", "4a", 0, 0.448, 0.2501], ["Th", "4a", 0, 0.2028, 0.6663], ["Se", "4a", 0, 0.0458, 0.6533], ["Se", "4a", 0, 0.2924, 0.021], ["Se", "4a", 0, 0.3113, 0.3152], ["Se", "4a", 0, 0.3551, 0.6793], ["Se", "4a", 0, 0.4968, 0.9175]], "relaxed_in": "r²SCAN+rVV10", "before_relaxation": {"source": "a calculated one from the Alexandria database", "space_group": "Cmc2_1", "cell": {"a": 4.414, "b": 18.813, "c": 13.522}, "sites": [["Ba", "4a", 0, 0.1112, 0], ["Ba", "4a", 0, 0.12, 0.3569], ["Mn", "4a", 0, 0.4433, 0.2533], ["Th", "4a", 0, 0.2006, 0.6634], ["Se", "4a", 0, 0.0453, 0.6575], ["Se", "4a", 0, 0.295, 0.0204], ["Se", "4a", 0, 0.3097, 0.3114], ["Se", "4a", 0, 0.352, 0.6767], ["Se", "4a", 0, 0.4986, 0.9155]]}}, "values": {"formation_energy_eV_per_atom": -1.972, "energy_above_hull_meV_per_atom": 26, "cohesive_energy_eV_per_atom": 5.06, "band_gap_eV": 1.43, "gap_is_direct": false, "least_direct_gap_eV": 1.46, "density_g_per_cm3": 5.88, "volume_Å3_per_atom": 30.0, "magnetic_order": "antiferromagnetic", "kind_of_order_is_decided_in_this_method": true, "net_moment_μB_per_formula_unit": 0.0, "formation_energy_with_spin_orbit_eV_per_atom": -1.971, "band_gap_with_spin_orbit_eV": 1.4, "dimensions_of_bonding": 3, "is_polar": true, "nearest_neighbours_Å": {"Mn–Se": 2.45, "Th–Se": 2.84, "Ba–Se": 3.19}, "neighbours": {"Ba1": "8 Se at 3.22 to 3.60 Å", "Ba2": "9 Se (7 at 3.19 to 3.58 and 2 at 4.12 to 4.17 Å)", "Mn": "4 Se (1 at 2.45, 2 at 2.54 and 1 at 2.68 Å) [MnSe₄, with angles of 96, 102, 116 and 119°]", "Th": "6 Se (1 at 2.84, 3 at 2.92 and 2 at 2.96 Å) [ThSe₆ octahedron, angles 84 to 97°]", "Se1": "2 Mn at 2.54 Å (119° apart), 1 Th at 2.92 Å and 3 Ba (1 at 3.53, 1 at 4.12 and 1 at 4.17 Å)", "Se2": "2 Th at 2.92 Å (97° apart) and 3 Ba (1 at 3.41 and 2 at 3.44 Å)", "Se3": "1 Mn at 2.68 Å, 2 Th at 2.96 Å and 3 Ba (1 at 3.58 and 2 at 3.60 Å)", "Se4": "1 Th at 2.84 Å and 4 Ba at 3.30 Å", "Se5": "1 Mn at 2.45 Å and 4 Ba (2 at 3.19 and 2 at 3.22 Å)"}, "shortest_distances_of_other_pairs_Å": {"Mn–Th": 3.73}, "lowest_mixture_of_other_formulas": [{"formula": "Ba2MnSe3", "space_group": "Pnma", "share_of_atoms": 0.5, "formation_energy_eV_per_atom": -1.942, "structure_is_from": "the Materials Project"}, {"formula": "BaTh2Se5", "space_group": "P2_1/c", "share_of_atoms": 0.444, "formation_energy_eV_per_atom": -2.195, "structure_is_by_analogy": true}, {"formula": "MnSe", "space_group": "P6_3/mmc", "share_of_atoms": 0.056, "formation_energy_eV_per_atom": -0.93, "structure_is_from": "the Materials Project"}], "energy_above_that_mixture_meV_per_atom": 26}, "notes_on_the_results": {"notes": ["Through its 8 Se, Ba1 shares faces with 4 Ba, edges with 2 Ba, 2 Mn and 3 Th, and corners with 4 Ba, 2 Mn and 3 Th. Through its 9 Se, Ba2 shares faces with 4 Ba and 1 Th, edges with 2 Ba, 2 Mn and 2 Th, and corners with 6 Ba, 3 Mn and 3 Th. Through its 4 Se, Mn shares edges with 4 Ba and 2 Th, and corners with 5 Ba and 2 Mn (Mn–Se–Mn 119°). Through its 6 Se, Th shares a face with 1 Ba, edges with 5 Ba, 2 Mn and 2 Th, and corners with 6 Ba.", "The formation energy is relative to bcc Ba, antiferromagnetic δ-Mn (lower in r²SCAN+rVV10 than its usual form), fcc Th and trigonal Se."], "on_the_method": {"known_error": "On compounds with a large volume per atom in our tests, it missed measured formation enthalpies by 0.06 eV per atom and volumes by 1.7% on average. Its competing phases and elements may have used any of our builds. Put on one zero, their energies agreed within 0.13 meV per atom in nine of ten, but about one magnetic run in fifty ended in another state."}}, "run_times": {"relaxation_and_ground_state": ["The learned potential PET-OMat, first guess at the structure, which DFT may not use (18 atoms): 7 s on 4 vCPUs (Intel Xeon).", "Our DFT code, r²SCAN+rVV10 single point (18 atoms, 20 k-points, spin-polarised): 75 s on 4 vCPUs (Intel Xeon).", "Our DFT code, r²SCAN+rVV10 single point, 13 runs (spin-polarised): from 21 s (18 atoms, 40 k-points, light settings) to 80 s (36 atoms, 40 k-points) on 16 vCPUs (Intel Xeon), summing to 10 min.", "Our DFT code, r²SCAN+rVV10 relaxation, 2 runs (spin-polarised): 70 s (18 atoms, 40 k-points, 7 steps) and 83 s (36 atoms, 12 k-points, 5 steps) on 16 vCPUs (Intel Xeon).", "Our DFT code, r²SCAN+rVV10 single point with band energies, 3 runs (36 atoms, spin-polarised): from 46 s (6 k-points, bands at 13 k-points) to 5.0 min (40 k-points, bands at 55 k-points) on 16 vCPUs (Intel Xeon), summing to 8.9 min.", "Our DFT code, r²SCAN+rVV10+SOC single point with band energies (36 atoms, 6 k-points, bands at 13 k-points): 4.0 min on 16 vCPUs (Intel Xeon).", "Together these used 6.9 vCPU-hours."]}}